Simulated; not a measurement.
{"material": "amorphous La₀.₇Ga₀.₃O₁.₅ on GaN", "family": "amorphous insulators on GaN and silicon carbide", "design": {"channel": "GaN", "host": "La", "guest": "Ga", "share": 0.3, "nitrogen": 0}, "what": "one periodic stack of amorphous La₀.₇Ga₀.₃O₁.₅ and GaN(0001), with two interfaces", "formula": "Ga132La28H18N120O69", "method": "Quenched from the melt with the learned potential PET-MAD, and partly relaxed in r²SCAN with the channel's inner planes held. The barriers use this stack's line-up, HSE06 edges for the channel, and dielectric-dependent PBE0 edges for the vibrating glass. The channel is two mirrored halves, whose backs are capped with hydrogen and face each other across a gap.", "check_against_measurements": {"summary": "Barriers for holes were compared with 18 photoemission values from three groups, mostly of simple oxides on GaN. A change of insulator within one group's values was 0.63 eV off, against 1.03 eV for predicting no change, but among the metal oxides alone it was hardly better than predicting no change. Barriers for electrons failed the same check (1.6 eV off, no better than no change), and oxynitrides, the interface's own dipole and the other properties are unchecked.", "properties": {"barrier for holes": {"bar": "missed, with an error in a change of 0.63 eV, where 0.5 was allowed and predicting no change gives 1.03", "least_change_taken_as_resolved": "0.65 eV"}}, "failed": {"barrier for electrons": "an error in a change of 1.63 eV, against a bar of 0.50 and 1.60 for predicting no change"}}, "known_limit": "Against 12 measured cases on GaN and SiC, ten of this method's conduction edges were within about 0.8 eV, as often high as low. MgO's was about 3 eV too low, and that of an oxide of Al and Ti 1.5 eV too high. So a change in the barrier for electrons between insulators was no better than predicting none.", "caveats": ["By our own rule, a cell is partly crystallised if its cations' strongest Bragg peak is over half a perfect crystal's. Glassy ones have 0.15 to 0.4 of it, and some lie between.", "The hybrid's gaps of these glasses can miss those of real films by about 2 eV either way. Silica's is 9.9 eV against a measured 8.9 (Afanas'ev and Stesmans, 2000), and MgO's barriers on GaN are 2.3 eV for holes and 0.1 for electrons, against a measured 1.2 and 2.8 (Supardan and colleagues, 2019)."], "against_photoemission": "This very pair wasn't compared. In the check's La₂O₃ on GaN, the barrier for holes is 0.97 eV below one group's measured value. This design may miss by another amount.", "quench_ps": 13.8, "partly_crystallised": false, "strongest_bragg_peak_of_the_cations": 0.237, "barriers_ev": {"electrons": 1.323, "holes": 0.829}, "r2scan_gap_at_one_k_point_ev": 1.875, "largest_force_left_ev_angstrom": 0.187, "structure_from_learned_potential": {"lattice_angstrom": [[9.567, 5.524, 0.0], [-9.567, 5.524, 0.0], [0.0, 0.0, 46.65]], "sites_fractional": [["Ga", 0.9996, 0.5041, 0.6008], ["Ga", 0.169, 0.8373, 0.6025], ["Ga", 0.9795, 0.9791, 0.6022], ["Ga", 0.1595, 0.3261, 0.5945], ["Ga", 0.329, 0.6625, 0.6013], ["Ga", 0.3276, 0.1645, 0.6025], ["Ga", 0.4992, 0.4962, 0.6013], ["Ga", 0.6621, 0.8338, 0.6035], ["Ga", 0.4986, 0.9981, 0.5991], ["Ga", 0.6612, 0.3303, 0.6015], ["Ga", 0.8361, 0.6691, 0.5926], ["Ga", 0.8302, 0.1671, 0.6042], ["N", 0.1661, 0.6683, 0.5878], ["N", 0.3322, 0.0019, 0.5873], ["N", 0.1533, 0.1547, 0.5889], ["N", 0.3297, 0.4943, 0.5879], ["N", 0.4958, 0.8273, 0.5871], ["N", 0.4952, 0.3297, 0.5876], ["N", 0.6661, 0.6679, 0.5879], ["N", 0.826, 0.0001, 0.5886], ["N", 0.667, 0.1674, 0.5875], ["N", 0.8291, 0.4973, 0.5868], ["N", 0.004, 0.8322, 0.5852], ["N", 0.9969, 0.3344, 0.5877], ["Ga", 0.167, 0.6678, 0.546], ["Ga", 0.3332, 0.0002, 0.5458], ["Ga", 0.1654, 0.1633, 0.5456], ["Ga", 0.3341, 0.5009, 0.5451], ["Ga", 0.4999, 0.8328, 0.5457], ["Ga", 0.4995, 0.3323, 0.5459], ["Ga", 0.6649, 0.6676, 0.5451], ["Ga", 0.832, 0.0004, 0.5465], ["Ga", 0.6671, 0.1667, 0.5459], ["Ga", 0.8325, 0.4976, 0.5446], ["Ga", 0.0029, 0.8352, 0.544], ["Ga", 0.9976, 0.3329, 0.5452], ["N", 0.0, 0.5, 0.5321], ["N", 0.1667, 0.8333, 0.5321], ["N", 0.0, 0.0, 0.5321], ["N", 0.1667, 0.3333, 0.5321], ["N", 0.3333, 0.6667, 0.5321], ["N", 0.3333, 0.1667, 0.5321], ["N", 0.5, 0.5, 0.5321], ["N", 0.6667, 0.8333, 0.5321], ["N", 0.5, 0.0, 0.5321], ["N", 0.6667, 0.3333, 0.5321], ["N", 0.8333, 0.6667, 0.5321], ["N", 0.8333, 0.1667, 0.5321], ["Ga", 0.0, 0.5, 0.4901], ["Ga", 0.1667, 0.8333, 0.4901], ["Ga", 0.0, 0.0, 0.4901], ["Ga", 0.1667, 0.3333, 0.4901], ["Ga", 0.3333, 0.6667, 0.4901], ["Ga", 0.3333, 0.1667, 0.4901], ["Ga", 0.5, 0.5, 0.4901], ["Ga", 0.6667, 0.8333, 0.4901], ["Ga", 0.5, 0.0, 0.4901], ["Ga", 0.6667, 0.3333, 0.4901], ["Ga", 0.8333, 0.6667, 0.4901], ["Ga", 0.8333, 0.1667, 0.4901], ["N", 0.1667, 0.6667, 0.4764], ["N", 0.3333, 1.0, 0.4764], ["N", 0.1667, 0.1667, 0.4764], ["N", 0.3333, 0.5, 0.4764], ["N", 0.5, 0.8333, 0.4764], ["N", 0.5, 0.3333, 0.4764], ["N", 0.6667, 0.6667, 0.4764], ["N", 0.8333, 1.0, 0.4764], ["N", 0.6667, 0.1667, 0.4764], ["N", 0.8333, 0.5, 0.4764], ["N", 0.0, 0.8333, 0.4764], ["N", 1.0, 0.3333, 0.4764], ["Ga", 0.1667, 0.6667, 0.4344], ["Ga", 0.3333, 1.0, 0.4344], ["Ga", 0.1667, 0.1667, 0.4344], ["Ga", 0.3333, 0.5, 0.4344], ["Ga", 0.5, 0.8333, 0.4344], ["Ga", 0.5, 0.3333, 0.4344], ["Ga", 0.6667, 0.6667, 0.4344], ["Ga", 0.8333, 1.0, 0.4344], ["Ga", 0.6667, 0.1667, 0.4344], ["Ga", 0.8333, 0.5, 0.4344], ["Ga", 0.0, 0.8333, 0.4344], ["Ga", 1.0, 0.3333, 0.4344], ["N", 0.0, 0.5, 0.4207], ["N", 0.1667, 0.8333, 0.4207], ["N", 0.0, 0.0, 0.4207], ["N", 0.1667, 0.3333, 0.4207], ["N", 0.3333, 0.6667, 0.4207], ["N", 0.3333, 0.1667, 0.4207], ["N", 0.5, 0.5, 0.4207], ["N", 0.6667, 0.8333, 0.4207], ["N", 0.5, 0.0, 0.4207], ["N", 0.6667, 0.3333, 0.4207], ["N", 0.8333, 0.6667, 0.4207], ["N", 0.8333, 0.1667, 0.4207], ["Ga", 0.0, 0.5, 0.3788], ["Ga", 0.1667, 0.8333, 0.3788], ["Ga", 0.0, 0.0, 0.3788], ["Ga", 0.1667, 0.3333, 0.3788], ["Ga", 0.3333, 0.6667, 0.3788], ["Ga", 0.3333, 0.1667, 0.3788], ["Ga", 0.5, 0.5, 0.3788], ["Ga", 0.6667, 0.8333, 0.3788], ["Ga", 0.5, 0.0, 0.3788], ["Ga", 0.6667, 0.3333, 0.3788], ["Ga", 0.8333, 0.6667, 0.3788], ["Ga", 0.8333, 0.1667, 0.3788], ["N", 0.1667, 0.6667, 0.365], ["N", 0.3333, 1.0, 0.365], ["N", 0.1667, 0.1667, 0.365], ["N", 0.3333, 0.5, 0.365], ["N", 0.5, 0.8333, 0.365], ["N", 0.5, 0.3333, 0.365], ["N", 0.6667, 0.6667, 0.365], ["N", 0.8333, 1.0, 0.365], ["N", 0.6667, 0.1667, 0.365], ["N", 0.8333, 0.5, 0.365], ["N", 0.0, 0.8333, 0.365], ["N", 1.0, 0.3333, 0.365], ["H", 0.3333, 1.0, 0.3432], ["H", 0.1667, 0.1667, 0.3432], ["H", 0.3333, 0.5, 0.3432], ["H", 0.5, 0.8333, 0.3432], ["H", 0.6667, 0.6667, 0.3432], ["H", 0.6667, 0.1667, 0.3432], ["H", 0.8333, 0.5, 0.3432], ["H", 0.0, 0.8333, 0.3432], ["H", 1.0, 0.3333, 0.3432], ["Ga", 0.0006, 0.4922, 0.9991], ["Ga", 0.1752, 0.8419, 0.0006], ["Ga", 0.998, 0.0003, 0.0007], ["Ga", 0.1747, 0.3325, 0.9982], ["Ga", 0.3329, 0.667, 0.0005], ["Ga", 0.3428, 0.1698, 0.0019], ["Ga", 0.504, 0.4986, 0.0004], ["Ga", 0.6647, 0.8244, 0.0005], ["Ga", 0.5132, 0.0024, 0.9988], ["Ga", 0.6736, 0.3414, 0.9991], ["Ga", 0.857, 0.6708, 0.0029], ["Ga", 0.8395, 0.1725, 0.9984], ["N", 0.1654, 0.6674, 0.0123], ["N", 0.3461, 0.0029, 0.0139], ["N", 0.1706, 0.1663, 0.0135], ["N", 0.3372, 0.5008, 0.0133], ["N", 0.5022, 0.8311, 0.0138], ["N", 0.5062, 0.3362, 0.0143], ["N", 0.6777, 0.6639, 0.0131], ["N", 0.8293, 0.9989, 0.0122], ["N", 0.6746, 0.1736, 0.0127], ["N", 0.8412, 0.4977, 0.0151], ["N", 0.0122, 0.8441, 0.0157], ["N", 0.0081, 0.3309, 0.0134], ["Ga", 0.1657, 0.6664, 0.0552], ["Ga", 0.3353, 0.0003, 0.0557], ["Ga", 0.1671, 0.1671, 0.0555], ["Ga", 0.3332, 0.4995, 0.0554], ["Ga", 0.5001, 0.8334, 0.0557], ["Ga", 0.5014, 0.3339, 0.056], ["Ga", 0.668, 0.6661, 0.0556], ["Ga", 0.8327, 0.0003, 0.0552], ["Ga", 0.6679, 0.1679, 0.0549], ["Ga", 0.8341, 0.4987, 0.0562], ["Ga", 0.002, 0.8353, 0.0567], ["Ga", 0.0011, 0.3329, 0.0553], ["N", 0.0, 0.5, 0.0694], ["N", 0.1667, 0.8333, 0.0694], ["N", 0.0, 0.0, 0.0694], ["N", 0.1667, 0.3333, 0.0694], ["N", 0.3333, 0.6667, 0.0694], ["N", 0.3333, 0.1667, 0.0694], ["N", 0.5, 0.5, 0.0694], ["N", 0.6667, 0.8333, 0.0694], ["N", 0.5, 0.0, 0.0694], ["N", 0.6667, 0.3333, 0.0694], ["N", 0.8333, 0.6667, 0.0694], ["N", 0.8333, 0.1667, 0.0694], ["Ga", 0.0, 0.5, 0.1113], ["Ga", 0.1667, 0.8333, 0.1113], ["Ga", 0.0, 0.0, 0.1113], ["Ga", 0.1667, 0.3333, 0.1113], ["Ga", 0.3333, 0.6667, 0.1113], ["Ga", 0.3333, 0.1667, 0.1113], ["Ga", 0.5, 0.5, 0.1113], ["Ga", 0.6667, 0.8333, 0.1113], ["Ga", 0.5, 0.0, 0.1113], ["Ga", 0.6667, 0.3333, 0.1113], ["Ga", 0.8333, 0.6667, 0.1113], ["Ga", 0.8333, 0.1667, 0.1113], ["N", 0.1667, 0.6667, 0.1251], ["N", 0.3333, 1.0, 0.1251], ["N", 0.1667, 0.1667, 0.1251], ["N", 0.3333, 0.5, 0.1251], ["N", 0.5, 0.8333, 0.1251], ["N", 0.5, 0.3333, 0.1251], ["N", 0.6667, 0.6667, 0.1251], ["N", 0.8333, 1.0, 0.1251], ["N", 0.6667, 0.1667, 0.1251], ["N", 0.8333, 0.5, 0.1251], ["N", 0.0, 0.8333, 0.1251], ["N", 1.0, 0.3333, 0.1251], ["Ga", 0.1667, 0.6667, 0.167], ["Ga", 0.3333, 1.0, 0.167], ["Ga", 0.1667, 0.1667, 0.167], ["Ga", 0.3333, 0.5, 0.167], ["Ga", 0.5, 0.8333, 0.167], ["Ga", 0.5, 0.3333, 0.167], ["Ga", 0.6667, 0.6667, 0.167], ["Ga", 0.8333, 1.0, 0.167], ["Ga", 0.6667, 0.1667, 0.167], ["Ga", 0.8333, 0.5, 0.167], ["Ga", 0.0, 0.8333, 0.167], ["Ga", 1.0, 0.3333, 0.167], ["N", 0.0, 0.5, 0.1807], ["N", 0.1667, 0.8333, 0.1807], ["N", 0.0, 0.0, 0.1807], ["N", 0.1667, 0.3333, 0.1807], ["N", 0.3333, 0.6667, 0.1807], ["N", 0.3333, 0.1667, 0.1807], ["N", 0.5, 0.5, 0.1807], ["N", 0.6667, 0.8333, 0.1807], ["N", 0.5, 0.0, 0.1807], ["N", 0.6667, 0.3333, 0.1807], ["N", 0.8333, 0.6667, 0.1807], ["N", 0.8333, 0.1667, 0.1807], ["Ga", 0.0, 0.5, 0.2227], ["Ga", 0.1667, 0.8333, 0.2227], ["Ga", 0.0, 0.0, 0.2227], ["Ga", 0.1667, 0.3333, 0.2227], ["Ga", 0.3333, 0.6667, 0.2227], ["Ga", 0.3333, 0.1667, 0.2227], ["Ga", 0.5, 0.5, 0.2227], ["Ga", 0.6667, 0.8333, 0.2227], ["Ga", 0.5, 0.0, 0.2227], ["Ga", 0.6667, 0.3333, 0.2227], ["Ga", 0.8333, 0.6667, 0.2227], ["Ga", 0.8333, 0.1667, 0.2227], ["N", 0.1667, 0.6667, 0.2364], ["N", 0.3333, 1.0, 0.2364], ["N", 0.1667, 0.1667, 0.2364], ["N", 0.3333, 0.5, 0.2364], ["N", 0.5, 0.8333, 0.2364], ["N", 0.5, 0.3333, 0.2364], ["N", 0.6667, 0.6667, 0.2364], ["N", 0.8333, 1.0, 0.2364], ["N", 0.6667, 0.1667, 0.2364], ["N", 0.8333, 0.5, 0.2364], ["N", 0.0, 0.8333, 0.2364], ["N", 1.0, 0.3333, 0.2364], ["H", 0.3333, 1.0, 0.2583], ["H", 0.1667, 0.1667, 0.2583], ["H", 0.3333, 0.5, 0.2583], ["H", 0.5, 0.8333, 0.2583], ["H", 0.6667, 0.6667, 0.2583], ["H", 0.6667, 0.1667, 0.2583], ["H", 0.8333, 0.5, 0.2583], ["H", 0.0, 0.8333, 0.2583], ["H", 1.0, 0.3333, 0.2583], ["O", 0.2661, 0.031, 0.7006], ["La", 0.4593, 0.9046, 0.8611], ["La", 0.4225, 0.0284, 0.9265], ["La", 0.6522, 0.6954, 0.8652], ["Ga", 0.8341, 0.3493, 0.6551], ["Ga", 0.163, 0.0243, 0.9515], ["O", 0.8592, 0.1893, 0.9576], ["Ga", 0.2024, 0.5909, 0.7327], ["O", 0.5413, 0.2837, 0.9086], ["O", 0.3446, 0.4066, 0.7264], ["O", 0.4932, 0.5005, 0.9601], ["La", 0.4574, 0.925, 0.7318], ["La", 0.2669, 0.5381, 0.8717], ["O", 0.3154, 0.806, 0.9016], ["O", 0.6278, 0.0584, 0.8979], ["O", 0.1636, 0.8532, 0.6412], ["O", 0.4648, 0.7059, 0.8442], ["O", 0.3454, 0.4667, 0.7932], ["O", 0.3708, 0.3857, 0.8666], ["O", 0.1849, 0.3232, 0.9577], ["La", 0.9939, 0.266, 0.7037], ["O", 0.6856, 0.3848, 0.9607], ["O", 0.3622, 0.0546, 0.8537], ["O", 0.4996, 0.9855, 0.638], ["O", 0.5775, 0.418, 0.6995], ["O", 0.5946, 0.6807, 0.6992], ["O", 0.2212, 0.7487, 0.8416], ["O", 0.8558, 0.1304, 0.8103], ["O", 0.3647, 0.6936, 0.7517], ["O", 0.3898, 0.829, 0.6873], ["Ga", 0.2531, 0.3781, 0.7606], ["O", 0.6226, 0.6155, 0.7571], ["O", 0.1361, 0.7167, 0.728], ["Ga", 0.4636, 0.6452, 0.946], ["O", 0.9254, 0.6831, 0.9659], ["O", 0.9811, 0.514, 0.6396], ["Ga", 0.4385, 0.1062, 0.7954], ["O", 0.5138, 0.5085, 0.6399], ["O", 0.7092, 0.7317, 0.8116], ["O", 0.1577, 0.197, 0.7739], ["O", 0.557, 0.01, 0.9601], ["O", 0.4645, 0.5999, 0.9082], ["O", 0.0829, 0.4341, 0.9063], ["La", 0.7236, 0.6607, 0.6629], ["La", 0.3378, 0.4547, 0.6728], ["La", 0.719, 0.5342, 0.7958], ["O", 0.9644, 0.1487, 0.9083], ["O", 0.5124, 0.2892, 0.8083], ["La", 0.0981, 0.0229, 0.6692], ["O", 0.8458, 0.5256, 0.7526], ["O", 0.7659, 0.2358, 0.767], ["O", 0.2177, 0.0682, 0.9135], ["O", 0.9068, 0.5192, 0.8118], ["O", 0.0008, 0.4582, 0.9596], ["O", 0.9612, 0.8349, 0.7583], ["Ga", 0.9575, 0.6898, 0.7351], ["O", 0.0909, 0.3969, 0.839], ["O", 0.0164, 0.8349, 0.8461], ["La", 0.5743, 0.2933, 0.8601], ["O", 0.903, 0.7342, 0.7], ["La", 0.2763, 0.2671, 0.8244], ["La", 0.7428, 0.9813, 0.9315], ["O", 0.6313, 0.8115, 0.6427], ["La", 0.7446, 0.6237, 0.9395], ["Ga", 0.5382, 0.5241, 0.7243], ["La", 0.9774, 0.3807, 0.7938], ["Ga", 0.2031, 0.9036, 0.8356], ["La", 0.9039, 0.197, 0.8625], ["O", 0.1323, 0.258, 0.6692], ["O", 0.8945, 0.5728, 0.9091], ["La", 0.9184, 0.9467, 0.8139], ["O", 0.2407, 0.0053, 0.8009], ["O", 0.3248, 0.6553, 0.641], ["Ga", 0.036, 0.3088, 0.9382], ["O", 0.5343, 0.0139, 0.8073], ["O", 0.2063, 0.8835, 0.9604], ["La", 0.953, 0.5822, 0.8585], ["O", 0.1073, 0.4148, 0.7504], ["O", 0.3137, 0.1706, 0.6412], ["O", 0.6077, 0.111, 0.7048], ["O", 0.3404, 0.1693, 0.9621], ["La", 0.0114, 0.9707, 0.8876], ["O", 0.7981, 0.3353, 0.8688], ["O", 0.7959, 0.8046, 0.9069], ["La", 0.4681, 0.1336, 0.6693], ["La", 0.6845, 0.3174, 0.7294], ["La", 0.7856, 0.8486, 0.7315], ["La", 0.1191, 0.6646, 0.9356], ["La", 0.1856, 0.0368, 0.7471], ["O", 0.0742, 0.1172, 0.8462], ["La", 0.1414, 0.689, 0.6732], ["O", 0.8518, 0.2016, 0.6426], ["O", 0.9808, 0.0458, 0.7133], ["O", 0.913, 0.8841, 0.6367], ["La", 0.3638, 0.3304, 0.9226], ["O", 0.3244, 0.6662, 0.9605], ["O", 0.8654, 0.3779, 0.6936], ["Ga", 0.4805, 0.8247, 0.6551], ["O", 0.1816, 0.5146, 0.6963], ["O", 0.4341, 0.1052, 0.7555], ["O", 0.8009, 0.936, 0.8562], ["O", 0.7144, 0.5326, 0.8495], ["Ga", 0.7012, 0.0736, 0.7872], ["O", 0.6409, 0.7818, 0.9605], ["O", 0.6698, 0.3342, 0.641], ["La", 0.4967, 0.7048, 0.7924], ["O", 0.6611, 0.925, 0.7623], ["O", 0.9914, 0.9908, 0.9607], ["La", 0.7798, 0.3322, 0.9246]]}, "structure_after_r2scan": {"lattice_angstrom": [[9.567, 5.524, 0.0], [-9.567, 5.524, 0.0], [0.0, 0.0, 46.65]], "sites_fractional": [["Ga", 0.9958, 0.5065, 0.6008], ["Ga", 0.1723, 0.8412, 0.6026], ["Ga", 0.9803, 0.9765, 0.6001], ["Ga", 0.1585, 0.3278, 0.5956], ["Ga", 0.3283, 0.6636, 0.601], ["Ga", 0.3282, 0.1685, 0.6036], ["Ga", 0.4988, 0.4994, 0.6011], ["Ga", 0.6608, 0.8308, 0.6043], ["Ga", 0.5019, 0.999, 0.5989], ["Ga", 0.6598, 0.3348, 0.6017], ["Ga", 0.8437, 0.6875, 0.5995], ["Ga", 0.8299, 0.1698, 0.6051], ["N", 0.1651, 0.6698, 0.5879], ["N", 0.3363, 0.0067, 0.5879], ["N", 0.1531, 0.1562, 0.5891], ["N", 0.3281, 0.4953, 0.5876], ["N", 0.4969, 0.8276, 0.5868], ["N", 0.4935, 0.3316, 0.5875], ["N", 0.6662, 0.6692, 0.588], ["N", 0.8259, 0.001, 0.5896], ["N", 0.6688, 0.1715, 0.5877], ["N", 0.8276, 0.507, 0.5882], ["N", 0.0114, 0.8362, 0.5839], ["N", 0.9956, 0.3361, 0.5882], ["Ga", 0.1667, 0.6681, 0.5461], ["Ga", 0.3332, 0.0007, 0.5463], ["Ga", 0.1654, 0.1635, 0.5458], ["Ga", 0.3341, 0.5009, 0.5453], ["Ga", 0.5003, 0.8325, 0.5457], ["Ga", 0.4993, 0.3326, 0.5461], ["Ga", 0.6668, 0.6677, 0.546], ["Ga", 0.8311, 0.0004, 0.5468], ["Ga", 0.6675, 0.1676, 0.5462], ["Ga", 0.8318, 0.501, 0.5461], ["Ga", 0.0019, 0.8332, 0.5438], ["Ga", 0.9975, 0.3333, 0.5456], ["N", 0.0, 0.5, 0.5321], ["N", 0.1667, 0.8333, 0.5321], ["N", 0.0, 0.0, 0.5321], ["N", 0.1667, 0.3333, 0.5321], ["N", 0.3333, 0.6667, 0.5321], ["N", 0.3333, 0.1667, 0.5321], ["N", 0.5, 0.5, 0.5321], ["N", 0.6667, 0.8333, 0.5321], ["N", 0.5, 0.0, 0.5321], ["N", 0.6667, 0.3333, 0.5321], ["N", 0.8333, 0.6667, 0.5321], ["N", 0.8333, 0.1667, 0.5321], ["Ga", 0.0, 0.5, 0.4901], ["Ga", 0.1667, 0.8333, 0.4901], ["Ga", 0.0, 0.0, 0.4901], ["Ga", 0.1667, 0.3333, 0.4901], ["Ga", 0.3333, 0.6667, 0.4901], ["Ga", 0.3333, 0.1667, 0.4901], ["Ga", 0.5, 0.5, 0.4901], ["Ga", 0.6667, 0.8333, 0.4901], ["Ga", 0.5, 0.0, 0.4901], ["Ga", 0.6667, 0.3333, 0.4901], ["Ga", 0.8333, 0.6667, 0.4901], ["Ga", 0.8333, 0.1667, 0.4901], ["N", 0.1667, 0.6667, 0.4764], ["N", 0.3333, 1.0, 0.4764], ["N", 0.1667, 0.1667, 0.4764], ["N", 0.3333, 0.5, 0.4764], ["N", 0.5, 0.8333, 0.4764], ["N", 0.5, 0.3333, 0.4764], ["N", 0.6667, 0.6667, 0.4764], ["N", 0.8333, 1.0, 0.4764], ["N", 0.6667, 0.1667, 0.4764], ["N", 0.8333, 0.5, 0.4764], ["N", 0.0, 0.8333, 0.4764], ["N", 1.0, 0.3333, 0.4764], ["Ga", 0.1667, 0.6667, 0.4344], ["Ga", 0.3333, 1.0, 0.4344], ["Ga", 0.1667, 0.1667, 0.4344], ["Ga", 0.3333, 0.5, 0.4344], ["Ga", 0.5, 0.8333, 0.4344], ["Ga", 0.5, 0.3333, 0.4344], ["Ga", 0.6667, 0.6667, 0.4344], ["Ga", 0.8333, 1.0, 0.4344], ["Ga", 0.6667, 0.1667, 0.4344], ["Ga", 0.8333, 0.5, 0.4344], ["Ga", 0.0, 0.8333, 0.4344], ["Ga", 1.0, 0.3333, 0.4344], ["N", 0.0, 0.5, 0.4207], ["N", 0.1667, 0.8333, 0.4207], ["N", 0.0, 0.0, 0.4207], ["N", 0.1667, 0.3333, 0.4207], ["N", 0.3333, 0.6667, 0.4207], ["N", 0.3333, 0.1667, 0.4207], ["N", 0.5, 0.5, 0.4207], ["N", 0.6667, 0.8333, 0.4207], ["N", 0.5, 0.0, 0.4207], ["N", 0.6667, 0.3333, 0.4207], ["N", 0.8333, 0.6667, 0.4207], ["N", 0.8333, 0.1667, 0.4207], ["Ga", 0.0, 0.5, 0.3788], ["Ga", 0.1667, 0.8333, 0.3788], ["Ga", 0.0, 0.0, 0.3788], ["Ga", 0.1667, 0.3333, 0.3788], ["Ga", 0.3333, 0.6667, 0.3788], ["Ga", 0.3333, 0.1667, 0.3788], ["Ga", 0.5, 0.5, 0.3788], ["Ga", 0.6667, 0.8333, 0.3788], ["Ga", 0.5, 0.0, 0.3788], ["Ga", 0.6667, 0.3333, 0.3788], ["Ga", 0.8333, 0.6667, 0.3788], ["Ga", 0.8333, 0.1667, 0.3788], ["N", 0.1667, 0.6667, 0.365], ["N", 0.3333, 1.0, 0.365], ["N", 0.1667, 0.1667, 0.365], ["N", 0.3333, 0.5, 0.365], ["N", 0.5, 0.8333, 0.365], ["N", 0.5, 0.3333, 0.365], ["N", 0.6667, 0.6667, 0.365], ["N", 0.8333, 1.0, 0.365], ["N", 0.6667, 0.1667, 0.365], ["N", 0.8333, 0.5, 0.365], ["N", 0.0, 0.8333, 0.365], ["N", 1.0, 0.3333, 0.365], ["H", 0.3333, 1.0, 0.3432], ["H", 0.1667, 0.1667, 0.3432], ["H", 0.3333, 0.5, 0.3432], ["H", 0.5, 0.8333, 0.3432], ["H", 0.6667, 0.6667, 0.3432], ["H", 0.6667, 0.1667, 0.3432], ["H", 0.8333, 0.5, 0.3432], ["H", 0.0, 0.8333, 0.3432], ["H", 1.0, 0.3333, 0.3432], ["Ga", 0.9972, 0.4913, 0.9995], ["Ga", 0.1719, 0.8403, 0.0005], ["Ga", 0.9953, 0.9996, 0.0012], ["Ga", 0.1712, 0.3314, 0.9987], ["Ga", 0.3305, 0.6665, 0.0006], ["Ga", 0.339, 0.1686, 0.0017], ["Ga", 0.5011, 0.4979, 0.0003], ["Ga", 0.6624, 0.8245, 0.0006], ["Ga", 0.5097, 0.0024, 0.9987], ["Ga", 0.6706, 0.3409, 0.9995], ["Ga", 0.8515, 0.6698, 0.0024], ["Ga", 0.8364, 0.1714, 0.9987], ["N", 0.163, 0.6665, 0.0126], ["N", 0.3428, 0.0021, 0.0139], ["N", 0.1679, 0.1656, 0.0139], ["N", 0.3347, 0.5003, 0.0135], ["N", 0.5, 0.8314, 0.0139], ["N", 0.5026, 0.3352, 0.0144], ["N", 0.6741, 0.6635, 0.0133], ["N", 0.8268, 0.9983, 0.0128], ["N", 0.6719, 0.1728, 0.013], ["N", 0.8387, 0.4982, 0.0152], ["N", 0.0088, 0.8419, 0.0156], ["N", 0.0052, 0.3302, 0.0138], ["Ga", 0.1654, 0.6664, 0.0551], ["Ga", 0.3351, 0.0002, 0.0555], ["Ga", 0.1668, 0.167, 0.0555], ["Ga", 0.333, 0.4995, 0.0553], ["Ga", 0.4998, 0.8336, 0.0555], ["Ga", 0.5008, 0.3338, 0.0559], ["Ga", 0.6676, 0.6659, 0.0554], ["Ga", 0.8322, 0.0002, 0.0552], ["Ga", 0.6675, 0.1678, 0.0549], ["Ga", 0.8339, 0.499, 0.0561], ["Ga", 0.0016, 0.8348, 0.0565], ["Ga", 0.0008, 0.3327, 0.0553], ["N", 0.0, 0.5, 0.0694], ["N", 0.1667, 0.8333, 0.0694], ["N", 0.0, 0.0, 0.0694], ["N", 0.1667, 0.3333, 0.0694], ["N", 0.3333, 0.6667, 0.0694], ["N", 0.3333, 0.1667, 0.0694], ["N", 0.5, 0.5, 0.0694], ["N", 0.6667, 0.8333, 0.0694], ["N", 0.5, 0.0, 0.0694], ["N", 0.6667, 0.3333, 0.0694], ["N", 0.8333, 0.6667, 0.0694], ["N", 0.8333, 0.1667, 0.0694], ["Ga", 0.0, 0.5, 0.1113], ["Ga", 0.1667, 0.8333, 0.1113], ["Ga", 0.0, 0.0, 0.1113], ["Ga", 0.1667, 0.3333, 0.1113], ["Ga", 0.3333, 0.6667, 0.1113], ["Ga", 0.3333, 0.1667, 0.1113], ["Ga", 0.5, 0.5, 0.1113], ["Ga", 0.6667, 0.8333, 0.1113], ["Ga", 0.5, 0.0, 0.1113], ["Ga", 0.6667, 0.3333, 0.1113], ["Ga", 0.8333, 0.6667, 0.1113], ["Ga", 0.8333, 0.1667, 0.1113], ["N", 0.1667, 0.6667, 0.1251], ["N", 0.3333, 1.0, 0.1251], ["N", 0.1667, 0.1667, 0.1251], ["N", 0.3333, 0.5, 0.1251], ["N", 0.5, 0.8333, 0.1251], ["N", 0.5, 0.3333, 0.1251], ["N", 0.6667, 0.6667, 0.1251], ["N", 0.8333, 1.0, 0.1251], ["N", 0.6667, 0.1667, 0.1251], ["N", 0.8333, 0.5, 0.1251], ["N", 0.0, 0.8333, 0.1251], ["N", 1.0, 0.3333, 0.1251], ["Ga", 0.1667, 0.6667, 0.167], ["Ga", 0.3333, 1.0, 0.167], ["Ga", 0.1667, 0.1667, 0.167], ["Ga", 0.3333, 0.5, 0.167], ["Ga", 0.5, 0.8333, 0.167], ["Ga", 0.5, 0.3333, 0.167], ["Ga", 0.6667, 0.6667, 0.167], ["Ga", 0.8333, 1.0, 0.167], ["Ga", 0.6667, 0.1667, 0.167], ["Ga", 0.8333, 0.5, 0.167], ["Ga", 0.0, 0.8333, 0.167], ["Ga", 1.0, 0.3333, 0.167], ["N", 0.0, 0.5, 0.1807], ["N", 0.1667, 0.8333, 0.1807], ["N", 0.0, 0.0, 0.1807], ["N", 0.1667, 0.3333, 0.1807], ["N", 0.3333, 0.6667, 0.1807], ["N", 0.3333, 0.1667, 0.1807], ["N", 0.5, 0.5, 0.1807], ["N", 0.6667, 0.8333, 0.1807], ["N", 0.5, 0.0, 0.1807], ["N", 0.6667, 0.3333, 0.1807], ["N", 0.8333, 0.6667, 0.1807], ["N", 0.8333, 0.1667, 0.1807], ["Ga", 0.0, 0.5, 0.2227], ["Ga", 0.1667, 0.8333, 0.2227], ["Ga", 0.0, 0.0, 0.2227], ["Ga", 0.1667, 0.3333, 0.2227], ["Ga", 0.3333, 0.6667, 0.2227], ["Ga", 0.3333, 0.1667, 0.2227], ["Ga", 0.5, 0.5, 0.2227], ["Ga", 0.6667, 0.8333, 0.2227], ["Ga", 0.5, 0.0, 0.2227], ["Ga", 0.6667, 0.3333, 0.2227], ["Ga", 0.8333, 0.6667, 0.2227], ["Ga", 0.8333, 0.1667, 0.2227], ["N", 0.1667, 0.6667, 0.2364], ["N", 0.3333, 1.0, 0.2364], ["N", 0.1667, 0.1667, 0.2364], ["N", 0.3333, 0.5, 0.2364], ["N", 0.5, 0.8333, 0.2364], ["N", 0.5, 0.3333, 0.2364], ["N", 0.6667, 0.6667, 0.2364], ["N", 0.8333, 1.0, 0.2364], ["N", 0.6667, 0.1667, 0.2364], ["N", 0.8333, 0.5, 0.2364], ["N", 0.0, 0.8333, 0.2364], ["N", 1.0, 0.3333, 0.2364], ["H", 0.3333, 1.0, 0.2583], ["H", 0.1667, 0.1667, 0.2583], ["H", 0.3333, 0.5, 0.2583], ["H", 0.5, 0.8333, 0.2583], ["H", 0.6667, 0.6667, 0.2583], ["H", 0.6667, 0.1667, 0.2583], ["H", 0.8333, 0.5, 0.2583], ["H", 0.0, 0.8333, 0.2583], ["H", 1.0, 0.3333, 0.2583], ["O", 0.2445, 0.0242, 0.6998], ["La", 0.445, 0.9041, 0.8595], ["La", 0.4108, 0.0224, 0.9256], ["La", 0.6482, 0.7021, 0.8642], ["Ga", 0.8195, 0.3512, 0.655], ["Ga", 0.153, 0.0181, 0.9515], ["O", 0.8518, 0.1859, 0.9583], ["Ga", 0.1909, 0.5755, 0.7299], ["O", 0.531, 0.2859, 0.9096], ["O", 0.3279, 0.3863, 0.7291], ["O", 0.4882, 0.501, 0.9602], ["La", 0.4478, 0.9204, 0.732], ["La", 0.2578, 0.5358, 0.8717], ["O", 0.3058, 0.7963, 0.9011], ["O", 0.6144, 0.0543, 0.8978], ["O", 0.1734, 0.8622, 0.6416], ["O", 0.4539, 0.7058, 0.8439], ["O", 0.3041, 0.4626, 0.795], ["O", 0.3559, 0.3782, 0.8675], ["O", 0.177, 0.3197, 0.9586], ["La", 0.9707, 0.2533, 0.6983], ["O", 0.6802, 0.3845, 0.9615], ["O", 0.3458, 0.0563, 0.8546], ["O", 0.5072, 0.9779, 0.6373], ["O", 0.5575, 0.4292, 0.699], ["O", 0.5877, 0.6899, 0.702], ["O", 0.2115, 0.7555, 0.8408], ["O", 0.8417, 0.137, 0.8097], ["O", 0.3491, 0.6854, 0.75], ["O", 0.3867, 0.8348, 0.6862], ["Ga", 0.2258, 0.3677, 0.7616], ["O", 0.5943, 0.6113, 0.7595], ["O", 0.1193, 0.6968, 0.7245], ["Ga", 0.4597, 0.6461, 0.9457], ["O", 0.9126, 0.6828, 0.9653], ["O", 0.9719, 0.5131, 0.6395], ["Ga", 0.4291, 0.1102, 0.7943], ["O", 0.498, 0.5019, 0.6398], ["O", 0.6996, 0.7381, 0.8107], ["O", 0.1309, 0.1878, 0.7759], ["O", 0.5474, 0.0112, 0.96], ["O", 0.4659, 0.6033, 0.9081], ["O", 0.0926, 0.4421, 0.9086], ["La", 0.7013, 0.6392, 0.6658], ["La", 0.3244, 0.3995, 0.6731], ["La", 0.7077, 0.5348, 0.7954], ["O", 0.953, 0.1548, 0.9085], ["O", 0.5, 0.2919, 0.8077], ["La", 0.0695, 0.9915, 0.6698], ["O", 0.8176, 0.5339, 0.7491], ["O", 0.7449, 0.249, 0.7687], ["O", 0.2054, 0.063, 0.9137], ["O", 0.9005, 0.5284, 0.8094], ["O", 0.9938, 0.4552, 0.9604], ["O", 0.9608, 0.8364, 0.7568], ["Ga", 0.9514, 0.6915, 0.7325], ["O", 0.054, 0.4174, 0.8422], ["O", 0.0048, 0.8422, 0.8455], ["La", 0.5583, 0.2961, 0.8607], ["O", 0.9018, 0.7471, 0.6979], ["La", 0.268, 0.2632, 0.8238], ["La", 0.7333, 0.98, 0.9307], ["O", 0.6336, 0.8082, 0.6437], ["La", 0.7376, 0.6228, 0.9374], ["Ga", 0.5153, 0.5289, 0.7259], ["La", 0.969, 0.3849, 0.7937], ["Ga", 0.1905, 0.9078, 0.8349], ["La", 0.8825, 0.1965, 0.8622], ["O", 0.1064, 0.2248, 0.6658], ["O", 0.8899, 0.5696, 0.909], ["La", 0.9075, 0.9551, 0.8129], ["O", 0.232, 0.0146, 0.8008], ["O", 0.3203, 0.6557, 0.6403], ["Ga", 0.0291, 0.308, 0.9388], ["O", 0.5208, 0.0167, 0.8072], ["O", 0.1978, 0.8781, 0.9605], ["La", 0.9446, 0.5769, 0.8573], ["O", 0.0852, 0.4036, 0.7483], ["O", 0.3107, 0.1775, 0.6424], ["O", 0.595, 0.1105, 0.7045], ["O", 0.3305, 0.1642, 0.9622], ["La", 0.0057, 0.9799, 0.8862], ["O", 0.7784, 0.3328, 0.8701], ["O", 0.7938, 0.8117, 0.9066], ["La", 0.4418, 0.0966, 0.6677], ["La", 0.6673, 0.3187, 0.728], ["La", 0.775, 0.8473, 0.7333], ["La", 0.1117, 0.6583, 0.9348], ["La", 0.1755, 0.0437, 0.7469], ["O", 0.0613, 0.1291, 0.8455], ["La", 0.1429, 0.6778, 0.6714], ["O", 0.8454, 0.2052, 0.6439], ["O", 0.9623, 0.0424, 0.7129], ["O", 0.8892, 0.8278, 0.6312], ["La", 0.3524, 0.3288, 0.923], ["O", 0.3205, 0.6651, 0.9609], ["O", 0.8533, 0.3831, 0.6933], ["Ga", 0.4787, 0.8143, 0.6554], ["O", 0.1802, 0.497, 0.6938], ["O", 0.4202, 0.1018, 0.7546], ["O", 0.7893, 0.9425, 0.8561], ["O", 0.7037, 0.5339, 0.8491], ["Ga", 0.6878, 0.082, 0.7865], ["O", 0.6363, 0.7835, 0.9608], ["O", 0.6541, 0.3299, 0.6415], ["La", 0.4795, 0.7009, 0.7922], ["O", 0.6473, 0.9304, 0.7623], ["O", 0.9854, 0.9914, 0.9616], ["La", 0.7668, 0.3271, 0.9251]]}, "definitions": "The barrier for holes is the channel's valence edge less the insulator's, and that for electrons is the insulator's conduction edge less the channel's. By our own rule, the glass's valence edge passes over one filled level for every 20 anions, which in oxides usually puts it 0.2 to 0.7 eV under the highest, and with nitrogen can put it further. Its conduction edge passes over up to as many empty levels that are spread over fewer than ten atoms.", "run_times": ["r²SCAN and HSE06 on the channel's crystal (4 atoms): 11 s on 16 vCPUs (Intel Xeon).", "melt, quench and vibrations of the glass with PET-MAD, 6 runs (100 atoms): 1,603 to 2,159 s each on 4 vCPUs (AMD EPYC).", "r²SCAN relaxation of the glass in the DFT code, 6 runs (100 atoms): 119 to 457 s each on 16 vCPUs (AMD EPYC, Intel Xeon).", "levels of the glass in the DFT code, once with HSE06 and twice with dielectric-dependent PBE0, 6 runs (100 atoms): 349 to 1,596 s each on 16 vCPUs (AMD EPYC, Intel Xeon).", "melt and quench of the insulator on the channel with PET-MAD, 10 runs (277 atoms): 1,409 to 2,857 s each on 16 vCPUs (AMD EPYC).", "r²SCAN relaxation of the stack in the DFT code, 10 runs (367 atoms): 384 to 1,024 s each on 16 vCPUs (AMD EPYC, Intel Xeon)."]}